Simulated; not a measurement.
{"formula": "Mg2CuAg", "space_group": "P4/mmm", "property": "plasma frequency and Fermi velocity", "method": {"name": "r²SCAN", "program": "The DFT code and BoltzTraP2 26.3.1", "known_error": "In our tests on 28 metals, its plasma frequencies missed the measured ones by 13% in the median and were mostly too high, most of all in the magnets Fe and FeSn, at 1.7 and 2.6 times the measured."}, "notes": ["BoltzTraP2 interpolated the bands from 273 irreducible k-points. The sums over the Fermi surface are at 300 K, without spin–orbit coupling. The plasma frequency is Drude's, unscreened. All electrons are taken to have one mean free path λ, which isn't calculated. Correlations that make electrons heavier are left out."], "structure": {"cell": {"a": 4.539, "c": 3.238}, "sites": [["Mg", "2e", 0, 0.5, 0.5], ["Cu", "1a", 0, 0, 0], ["Ag", "1c", 0.5, 0.5, 0]], "relaxed_in": "r²SCAN", "starting_structure": "a calculated one from the Alexandria database"}, "values": {"plasma_frequency_eV": 8.38, "rms_fermi_velocity_1e5_m_per_s": 12.6, "resistivity_times_mean_free_path_1e-16_ohm_m2": 9.14, "lowest_plasma_frequency_eV": 8.15, "highest_plasma_frequency_eV": 8.5, "resistivity_times_mean_free_path_along_best_axis_1e-16_ohm_m2": 8.94, "resistivity_times_mean_free_path_along_worst_axis_1e-16_ohm_m2": 9.57}, "ground_state": {"method": "r²SCAN", "program": "dft", "energy_above_hull_meV_per_atom": 45, "magnetic_order": "none"}, "notes_on_the_results": {"notes": ["The plasma frequency is 8.50 eV in the ab plane and 8.15 along c, with a root mean square of 8.38. On their own k-mesh, these sums have 0.28 states per eV and atom at the Fermi level.", "The resistivity times λ is 8.94 × 10⁻¹⁶ Ω m² in the ab plane and 9.57 along c, with a harmonic mean of 9.14."]}, "run_times": {"this_property": ["r²SCAN single point with band energies, 3 runs (4 atoms, 648 k-points): from 11 s (bands at 117 k-points) to 16 s (bands at 273 k-points) on 4 vCPUs (Intel Xeon), summing to 40 s.", "BoltzTraP2, band interpolation and Boltzmann transport, 2 runs (4 atoms, 4 bands): 9 s (117 irreducible k-points) and 10 s (273 irreducible k-points) on 4 vCPUs (Intel Xeon).", "Together these used 3.9 vCPU-minutes."]}}